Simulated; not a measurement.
{"formula": "SrCa2Ir", "space_group": "Pnma", "property": "Bader charges", "method": {"name": "r²SCAN, with Bader's analysis of the density", "program": "our DFT code", "known_error": "In our tests on over 100 crystals, our DFT code's and VASP's mean charges of an element differed by 0.01 e in the median, and by about 0.3 e at most, in perchlorates, where our DFT code's match a calculation with all the electrons."}, "notes": ["A Bader charge is not an oxidation state: in a salt it's usually smaller, and in an alloy it also counts how the atoms share the space.", "Our own script averages the atoms' charges, and gives any maximum of the density on a bond between two like atoms of a non-metal or metalloid to those atoms.", "Electrons between the atoms, as in an electride, count as an atom's unless the density has a maximum there.", "The values leave out spin–orbit coupling."], "values": {"mean_charges_e": {"Sr": 1.07, "Ca": 1.07, "Ir": -3.21}, "mean_basin_volumes_Å3": {"Sr": 24.9, "Ca": 19.8, "Ir": 57.1}}, "structure": {"cell": {"a": 8.053, "b": 9.397, "c": 6.425}, "sites": [["Sr", "4c", 0.0376, 0.25, 0.1197], ["Ca", "8d", 0.164, 0.0665, 0.6474], ["Ir", "4c", 0.3776, 0.25, 0.9285]], "relaxed_in": "r²SCAN", "starting_structure": "a calculated one from the Alexandria database"}, "ground_state": {"method": "r²SCAN", "program": "our DFT code", "energy_above_hull_meV_per_atom": 35, "magnetic_order": "none"}, "notes_on_the_results": {"notes": ["The remaining notes are on the crystal's structure and ground state.", "Another structure of this formula, one from Alexandria in space group Cmcm, lies 8 meV per atom below the crystal."]}, "run_times": {"this_property": ["Our DFT code, r²SCAN single point with Bader charges (16 atoms, 200 k-points): 19 s on 16 vCPUs (AMD EPYC)."]}}